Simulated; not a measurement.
{"formula": "Pr2ThS5", "space_group": "Pnma", "property": "dielectric response", "method": {"name": "r²SCAN perturbation theory, at 0 K", "program": "our DFT code", "known_error": "In our tests against measurements, in r²SCAN, electronic permittivities of main-group and closed-shell compounds were typically 4% too high (65 crystals), and static ones under 20 were 4% off (85, mostly measured at room temperature), but no tested crystal had 4f in the core without being an oxide."}, "notes": ["The indices and the reflectance, at normal incidence, hold well below the gap and above the vibrations, and the polarisability is by Clausius and Mossotti's relation. A single permittivity is a mean over directions, and the single index and the reflectance follow from the mean electronic permittivity. The principal indices are listed lowest first, and the birefringence is their spread.", "Tensors have x along a and y in the plane of a and b, and a Born tensor is that of the atom at its site's listed position, with a row for each direction of the field. An element's sites are numbered in the structure's order.", "The listed frequencies are harmonic, at Γ and transverse, with each degenerate set given once. Stability away from Γ wasn't calculated.", "The values leave out spin–orbit coupling.", "The remaining notes are on the crystal's structure and ground state.", "Pr is calculated as trivalent, with its 4f electrons held in the core, so their moment and levels are left out. Its PAW file is pslibrary's, regenerated with an added f projector that was set by agreement with VASP.", "The gap in r²SCAN is typically 20 to 30% too narrow, by our tests.", "The ground state's values with spin–orbit coupling are our DFT code's without it, plus the changes that VASP finds in r²SCAN, since our DFT code can't add it with our PAW files that hold 4f electrons in the core."], "structure": {"cell": {"a": 12.16, "b": 8.294, "c": 7.618}, "sites": [["Pr", "8d", 0.1777, 0.0001, 0.0191], ["Th", "4c", 0.4913, 0.25, 0.0741], ["S", "4c", 0.2157, 0.25, 0.3005], ["S", "4c", 0.3138, 0.25, 0.8279], ["S", "4c", 0.4985, 0.25, 0.4566], ["S", "8d", 0.0996, 0.0415, 0.661]], "relaxed_in": "r²SCAN", "starting_structure": "a calculated one from the Materials Project"}, "values": {"static_permittivity": 18.9, "electronic_permittivity": 7.27, "ionic_permittivity": 11.7, "refractive_index": 2.7, "principal_refractive_indices": [2.674, 2.703, 2.71], "birefringence": 0.036, "reflectance_below_the_gap": 0.211, "electronic_polarisability_Å3_per_formula_unit": 31.0, "static_permittivity_tensor": [[18.9, 0, 0], [0, 20.6, 0], [0, 0, 17.2]], "electronic_permittivity_tensor": [[7.31, 0, 0], [0, 7.34, 0], [0, 0, 7.15]], "born_charges_e": [{"site": "Pr", "mean": 4.11, "tensor": [[4.03, -0.09, 0.3], [0.09, 4.22, 0.22], [0.11, 0.27, 4.08]]}, {"site": "Th", "mean": 5.24, "tensor": [[5.38, 0, -0.18], [0, 5.58, 0], [0.2, 0, 4.76]]}, {"site": "S1", "mean": -2.76, "tensor": [[-2.79, 0, -0.18], [0, -2.89, 0], [0.1, 0, -2.6]]}, {"site": "S2", "mean": -2.71, "tensor": [[-2.4, 0, -0.17], [0, -2.76, 0], [-0.28, 0, -2.96]]}, {"site": "S3", "mean": -2.68, "tensor": [[-3.04, 0, 0.02], [0, -2.73, 0], [-0.07, 0, -2.29]]}, {"site": "S4", "mean": -2.65, "tensor": [[-2.6, 0.05, -0.57], [0.06, -2.82, 0.45], [-0.44, 0.35, -2.54]]}], "infrared_active_frequencies_cm-1": [67, 69, 73, 89, 102, 108, 114, 119, 126, 132, 158, 158, 170, 171, 175, 182, 186, 191, 193, 204, 207, 224, 229, 230, 230, 238, 250, 259, 265, 270, 281, 297, 318, 329, 335], "permittivity_that_each_adds": [0.0, 0.16, 0.44, 0.0, 0.06, 0.09, 0.0, 0.03, 0.03, 0.09, 0.03, 1.13, 1.44, 3.01, 0.07, 1.57, 0.17, 0.89, 0.16, 0.04, 0.86, 0.36, 0.16, 0.19, 0.07, 0.04, 0.09, 0.01, 0.05, 0.25, 0.07, 0.01, 0.05, 0.0, 0.02], "other_optical_frequencies_cm-1": [60, 62, 62, 62, 64, 66, 78, 80, 80, 85, 87, 89, 94, 97, 97, 104, 106, 121, 129, 129, 138, 147, 147, 152, 155, 161, 169, 172, 179, 180, 180, 188, 188, 194, 202, 210, 210, 217, 223, 233, 235, 236, 238, 240, 243, 265, 266, 271, 276, 278, 279, 283, 290, 293, 297, 303, 315, 325], "highest_polar_longitudinal_frequency_cm-1": 342}, "ground_state": {"method": "r²SCAN", "program": "our DFT code", "energy_above_hull_meV_per_atom": 0, "magnetic_order_without_4f_moments": "none"}, "notes_on_the_results": {"notes": ["Of the 11.7 that the ions add to the mean permittivity, 3.01 comes from the vibration at 171 cm⁻¹ (kinetic energy 76% S and 17% Pr), 1.57 from that at 182 cm⁻¹ (91% S) and 1.44 from that at 170 cm⁻¹ (90% S). The lowest vibration that adds 0.1 or more is at 69 cm⁻¹ (53% Th and 38% Pr), and adds 0.16. The polar vibrations' mean frequency, weighted by what each adds and taken over inverse squares, is 158 cm⁻¹.", "The lowest optical vibration's kinetic energy is 42% Pr, 42% Th and 15% S, and the highest one's 100% S.", "The structure's symmetry forbids piezoelectricity."]}, "run_times": {"this_property": ["Our DFT code, r²SCAN DFPT Γ-point phonons, permittivity and Born charges with their ground state (32 atoms, 24 k-points, 144-point k-mesh for the field's response in a reduced basis): 42 min on 16 vCPUs (Intel Xeon)."]}}